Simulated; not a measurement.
{"layers_of": "SiH", "formula": "SiH", "series": "Only the coverage changes.", "face": "Mo₅Si₃(110)", "about": "Part of a network of reactions for the thermal atomic layer deposition of Mo5Si3 on itself. The slab was cut from the crystal at rev-vdW-DF2's lattice (a = 9.661, c = 4.905 Å), and is 6.8 Å thick, with its lowest 39% of atoms held and Si outermost. In rev-vdW-DF2 it had the lowest surface energy of 18 endings of 3 low-index faces that aren't polar, each in its smallest cell, at chemical potentials midway between those of the film's equilibria with its two neighbouring solids. In rev-vdW-DF2's tests of this slab with Cl, CO and an adatom, a finer k-mesh than the energies' moved an energy of adsorption by up to 0.01 eV (0.7%), a wider cell (where the site was the same) by 0.010 eV (0.5%), and more held layers by 0.11 eV (5.8%), where the percentages are of those energies' mean size.", "method": "Plane-wave PAW DFT in our DFT code. rev-vdW-DF2 made the structures and vibrations, from starts that learned potentials proposed, and r²SCAN+rVV10, optB88-vdW and RPBE are single points on those structures. optB88-vdW is close kin to rev-vdW-DF2, so their agreement shows little. RPBE has no dispersion, so it binds large fragments too weakly, to the slab and to each other. A star marks what is adsorbed. Energies are electronic, with no zero-point energy unless they say so. PET-MAD ran with D3 dispersion. The slab is Mo30Si24, with its lowest 21 atoms held, in a cell of 1.01 nm² by 25 Å, with a dipole correction. Its k-mesh is 2×2 shifted for structures and 3×3 for energies, which are extrapolated from a Gaussian smearing of 0.2 eV. Each energy had a search for lower electronic states. rev-vdW-DF2's also tested for a magnet, and the other methods have spin only where it found one. Each layer is the lowest that was found with every copy whole and touching the slab, and with no atom of the slab over about 1.8 Å from its site. It has to repeat with the cell, so an order that doesn't fit is missed. Copies may not come within bonding distance, of about 1.25 single bonds, except by metal, Si or B atoms, or as bare P. Nothing here tests a layer against breaking up, or against a compound of the film.", "known_errors": ["Against 9 binding energies of H, O and small molecules on Ru, Rh and Ir, derived from measurements, the mean absolute error was 0.33 eV (29% of the mean size) in rev-vdW-DF2, 0.49 (43%) in r²SCAN+rVV10, 0.33 (29%) in optB88-vdW and 0.29 (25%) in RPBE. In rev-vdW-DF2, all of them were too strong. RPBE's error is mostly that of NH₃ and two alkanes, which it binds too weakly or not at all. In rev-vdW-DF2, 7 differences between them of over 0.2 eV (0.61 on average) were 25% off, and 100% had the right sign. So rev-vdW-DF2 missed our pass mark (0.2 eV and 25%, with differences under 50% off and 85% right in sign). Trends between faces are barely tested. No measured case had a halogen, a precursor or a large ligand, or was on Mo or a compound.", "Against the 7 densest layers seen in vacuum on Ru and Rh, the mean absolute error was 0.10 of a layer (17% of the mean size) in rev-vdW-DF2, 0.14 (23%) in r²SCAN+rVV10, 0.10 (17%) in optB88-vdW and 0.08 (14%) in RPBE. Ours end where one more molecule binds by under 30 kT, partly at assumed temperatures, and Cl's and Br's were 56% and 31% too dense in rev-vdW-DF2, though slow sticking may limit the measured ones. Against 2 measured falls of binding with coverage on Ru, the mean absolute error was 0.18 eV (41% of the mean size) in rev-vdW-DF2, 0.15 (34%) in r²SCAN+rVV10, 0.18 (40%) in optB88-vdW and 0.07 (16%) in RPBE. So rev-vdW-DF2 met our pass mark (20% in the layers, and 0.2 eV and 50% in the falls). No measured case was of a large ligand, or on Mo or a compound.", "For 42 random fragments and faces, a search twice as long from another seed differed by 0.010 eV a copy on average over 216 counts (4% of their mean change with coverage), and 0.24 at worst, where no atom of the slab had moved by over 0.8 Å. Where one had, it was 0.037 eV a copy on average over 69 counts (11% of their mean change with coverage), and 0.23 at worst.", "In 54 random cases with no spin in the narrower cells, VASP's r²SCAN+rVV10 gave the changes in a copy's mean energy with coverage within 0.011 eV of this program's on average (2.4% of their mean size), and 0.05 eV at worst."], "search": "At each count the learned potential PET-MAD began 64 to 128 relaxations, of ordered and random arrangements and of changes to the lowest. Another learned potential also ranked the lowest, with short anneals. DFT relaxed up to 4 of each count, and a lower one may exist.", "reaction": "SiH4(g) → SiH* + 1.5 H2(g)", "how_to_read": "A further copy's energy is the mean for those added since the row before. Structures have z from the clean slab's highest atom. Distances between copies leave out H. Only the last listed copy vibrates, with everything else still, and it needn't be a typical one.", "clean_face_in_rev-vdW-DF2": {"sides_Å": [[10.04, 0.0], [-0.74, 10.01]], "repeats_of_its_smallest_cell": 3, "work_function_eV": 4.92, "highest_atoms_Å": "Mo 1.76 9.10 -2.03; Mo 5.35 5.76 -2.03; Mo 8.95 2.43 -2.03; Mo 5.74 2.58 -2.03; Mo 8.59 9.25 -2.03; Mo 2.15 5.92 -2.03; Si 4.12 0.83 -0.90; Si 6.97 7.51 -0.90; Si 0.53 4.17 -0.90; Mo 3.24 3.49 -1.02; Mo 6.84 0.16 -1.02; Mo -0.35 6.83 -1.02; Mo 1.40 1.51 -1.02; Mo 4.26 8.19 -1.02; Mo 7.85 4.85 -1.02; Si 0.16 9.18 0.00; Si 3.75 5.84 0.00; Si 7.34 2.50 0.00; Si 1.95 7.51 0.00; Si 5.55 4.17 0.00; Si 9.14 0.83 0.00"}, "layers": [{"copies": 1, "per_nm²": 1.0, "each_further_copy_eV": {"rev-vdW-DF2": -0.55, "r²SCAN+rVV10": -0.55, "optB88-vdW": -0.45, "RPBE": -0.2, "range": "0.35 eV, 80% of their mean size (0.10 eV without RPBE)", "signs": "agree"}, "in_rev-vdW-DF2": {"copies_by_their_bonds": {"Si to 2 Mo and 1 Si": 1}, "bonds_to_the_slab_Å": {"Si–Mo": "2.44", "Si–Si": "2.52"}, "mean_bader_charge_e": -0.05, "work_function_eV": 4.75, "largest_move_of_a_slab_atom_Å": 0.16, "the_last_copy's_wavenumbers_cm-1": "138 232 360 423 484 2101", "structure_Å": "Si 1.74 3.04 0.93; H 1.26 3.49 2.27"}}, {"copies": 4, "per_nm²": 4.0, "each_further_copy_eV": {"rev-vdW-DF2": -0.46, "r²SCAN+rVV10": -0.43, "optB88-vdW": -0.36, "RPBE": -0.15, "range": "0.31 eV, 89% of their mean size (0.10 eV without RPBE)", "signs": "agree"}, "mean_of_all_copies_eV": {"rev-vdW-DF2": -0.48, "r²SCAN+rVV10": -0.46, "optB88-vdW": -0.38, "RPBE": -0.16}, "in_rev-vdW-DF2": {"copies_by_their_bonds": {"Si to 1 Mo and 1 Si": 2, "Si to 2 Mo and 1 Si": 1, "Si to 2 Mo": 1}, "bonds_to_the_slab_Å": {"Si–Mo": "2.43 to 2.79", "Si–Si": "2.38 to 2.51"}, "to_the_nearest_other_copy_Å": "2.34 to 5.35", "contacts_of_bonding_length_between_copies": {"Si–Si": 2}, "mean_bader_charge_e": -0.03, "work_function_eV": 4.67, "largest_move_of_a_slab_atom_Å": 0.21, "the_last_copy_is_bonded": "Si to 2 Mo", "the_last_copy's_wavenumbers_cm-1": "135 298 317 455 595 2042", "structure_Å": "Si 1.71 3.07 0.90; H 1.26 3.50 2.27; Si 8.81 7.73 1.30; H 9.28 7.23 2.64; Si 7.17 9.42 1.60; H 7.37 10.31 2.80; Si 4.88 9.25 1.18; H 4.10 10.09 2.16"}}, {"copies": 6, "per_nm²": 6.0, "each_further_copy_eV": {"rev-vdW-DF2": -0.63, "r²SCAN+rVV10": -0.63, "optB88-vdW": -0.51, "RPBE": -0.32, "range": "0.31 eV, 59% of their mean size (0.12 eV without RPBE)", "signs": "agree"}, "mean_of_all_copies_eV": {"rev-vdW-DF2": -0.53, "r²SCAN+rVV10": -0.52, "optB88-vdW": -0.43, "RPBE": -0.21}, "in_rev-vdW-DF2": {"copies_by_their_bonds": {"Si to 1 Mo and 1 Si": 3, "Si to 2 Mo and 1 Si": 2, "Si to 2 Mo": 1}, "bonds_to_the_slab_Å": {"Si–Mo": "2.44 to 2.97", "Si–Si": "2.36 to 2.78"}, "to_the_nearest_other_copy_Å": "2.37 to 5.05", "contacts_of_bonding_length_between_copies": {"Si–Si": 5}, "mean_bader_charge_e": -0.01, "work_function_eV": 4.57, "largest_move_of_a_slab_atom_Å": 0.19, "the_last_copy_is_bonded": "Si to 1 Mo and 1 Si", "the_last_copy's_wavenumbers_cm-1": "239 272 308 561 580 2094", "structure_Å": "Si 3.50 2.25 1.19; H 3.16 2.99 2.47; Si 5.78 1.41 1.53; H 6.40 1.54 2.91; Si 3.03 8.58 1.71; H 3.07 7.70 2.93; Si 9.35 5.26 0.90; H 9.83 4.84 2.25; Si 5.31 9.04 1.26; H 6.17 8.31 2.25; Si 1.38 10.29 1.66; H 0.67 10.53 2.96"}}, {"copies": 8, "per_nm²": 8.0, "each_further_copy_eV": {"rev-vdW-DF2": -0.26, "r²SCAN+rVV10": -0.22, "optB88-vdW": -0.14, "RPBE": 0.12, "range": "0.38 eV, 205% of their mean size (0.12 eV without RPBE)", "signs": "differ, but only by RPBE's"}, "mean_of_all_copies_eV": {"rev-vdW-DF2": -0.46, "r²SCAN+rVV10": -0.44, "optB88-vdW": -0.35, "RPBE": -0.13}, "in_rev-vdW-DF2": {"copies_by_their_bonds": {"Si to 1 Mo and 1 Si": 5, "Si to 2 Mo": 2, "Si to 2 Mo and 2 Si": 1}, "bonds_to_the_slab_Å": {"Si–Mo": "2.42 to 2.83", "Si–Si": "2.34 to 2.92"}, "to_the_nearest_other_copy_Å": "2.27 to 2.41", "contacts_of_bonding_length_between_copies": {"Si–Si": 7}, "mean_bader_charge_e": -0.01, "work_function_eV": 4.58, "largest_move_of_a_slab_atom_Å": 0.51, "the_last_copy_is_bonded": "Si to 1 Mo and 1 Si", "the_last_copy's_wavenumbers_cm-1": "224 271 341 497 692 2106", "structure_Å": "Si 3.57 2.30 1.22; H 3.22 3.01 2.50; Si 5.77 1.35 1.49; H 6.44 1.51 2.84; Si 8.50 4.01 1.66; H 7.57 3.77 2.82; Si 0.07 2.34 1.44; H 0.40 1.96 2.86; Si 3.08 8.50 1.67; H 3.10 7.66 2.92; Si 8.74 6.22 1.22; H 7.89 7.02 2.17; Si 5.34 8.98 1.26; H 6.18 8.29 2.28; Si 1.50 10.22 1.63; H 0.92 10.35 3.00"}}, {"copies": 10, "per_nm²": 9.9, "each_further_copy_eV": {"rev-vdW-DF2": 0.01, "r²SCAN+rVV10": 0.0, "optB88-vdW": 0.15, "RPBE": 0.45, "range": "0.45 eV, 295% of their mean size (0.15 eV without RPBE)", "signs": "too near zero to tell"}, "mean_of_all_copies_eV": {"rev-vdW-DF2": -0.37, "r²SCAN+rVV10": -0.35, "optB88-vdW": -0.25, "RPBE": -0.01}, "in_rev-vdW-DF2": {"copies_by_their_bonds": {"Si to 1 Mo and 1 Si": 5, "Si to 2 Mo and 1 Si": 2, "Si to 2 Mo": 1, "Si to 1 Si": 1, "Si to 2 Si": 1}, "bonds_to_the_slab_Å": {"Si–Mo": "2.44 to 2.92", "Si–Si": "2.29 to 2.92"}, "to_the_nearest_other_copy_Å": "2.30 to 2.40", "contacts_of_bonding_length_between_copies": {"Si–Si": 10}, "mean_bader_charge_e": 0.0, "work_function_eV": 4.23, "largest_move_of_a_slab_atom_Å": 0.25, "the_last_copy_is_bonded": "Si to 2 Si", "the_last_copy's_wavenumbers_cm-1": "262 280 321 505 561 2070", "structure_Å": "Si 8.32 6.24 1.15; H 7.34 6.96 2.02; Si 0.19 2.29 1.35; H 0.67 1.84 2.71; Si 3.23 8.23 1.82; H 3.62 7.06 2.68; Si 8.54 3.90 1.53; H 7.71 3.82 2.79; Si 2.90 1.65 0.85; H 2.87 0.96 2.19; Si 5.26 9.39 1.34; H 6.18 8.67 2.29; Si 4.37 3.37 1.67; H 3.86 4.14 2.85; Si 6.01 1.66 1.97; H 6.72 1.76 3.29; Si 0.49 6.57 1.70; H 1.30 5.38 2.16; Si 0.98 8.77 2.33; H 0.55 9.47 3.58"}}, {"copies": 11, "per_nm²": 10.9, "each_further_copy_eV": {"rev-vdW-DF2": 0.11, "r²SCAN+rVV10": 0.25, "optB88-vdW": 0.11, "RPBE": 0.44, "range": "0.33 eV, 145% of their mean size (0.14 eV without RPBE)", "signs": "agree"}, "mean_of_all_copies_eV": {"rev-vdW-DF2": -0.33, "r²SCAN+rVV10": -0.3, "optB88-vdW": -0.22, "RPBE": 0.03}, "in_rev-vdW-DF2": {"copies_by_their_bonds": {"Si to 1 Mo and 1 Si": 5, "Si to 2 Mo and 1 Si": 2, "Si to 1 Si": 2, "Si to 2 Mo": 1, "no bond to the slab": 1}, "bonds_to_the_slab_Å": {"Si–Mo": "2.44 to 3.03", "Si–Si": "2.26 to 2.88"}, "to_the_nearest_other_copy_Å": "2.30 to 2.39", "contacts_of_bonding_length_between_copies": {"Si–Si": 12}, "mean_bader_charge_e": 0.0, "work_function_eV": 4.39, "largest_move_of_a_slab_atom_Å": 0.3, "the_last_copy_is_bonded": "Si to 1 Si", "the_last_copy's_wavenumbers_cm-1": "221 243 344 492 633 2059", "structure_Å": "Si 8.22 6.16 1.21; H 7.14 6.85 1.98; Si 4.92 9.11 1.34; H 5.88 8.45 2.30; Si 2.76 8.40 2.13; H 3.22 7.19 2.92; Si 4.54 3.24 1.64; H 4.13 3.90 2.92; Si 8.57 3.83 1.59; H 7.68 3.72 2.80; Si 0.33 6.75 1.76; H 1.14 5.59 2.29; Si 6.06 1.39 1.72; H 6.89 1.41 2.97; Si 0.59 8.74 3.06; H 0.51 8.51 4.54; Si 2.96 1.63 0.86; H 2.91 1.03 2.24; Si 0.53 2.52 1.55; H 1.53 3.25 2.42; Si 9.08 10.44 2.44; H 8.03 10.37 3.51"}}, {"copies": 12, "per_nm²": 11.9, "each_further_copy_eV": {"rev-vdW-DF2": 0.57, "r²SCAN+rVV10": 0.71, "optB88-vdW": 0.87, "RPBE": 1.03, "range": "0.46 eV, 58% of their mean size (0.30 eV without RPBE)", "signs": "agree"}, "mean_of_all_copies_eV": {"rev-vdW-DF2": -0.25, "r²SCAN+rVV10": -0.22, "optB88-vdW": -0.13, "RPBE": 0.11}, "in_rev-vdW-DF2": {"copies_by_their_bonds": {"Si to 1 Mo and 1 Si": 6, "Si to 1 Si": 3, "Si to 2 Mo and 1 Si": 1, "Si to 2 Mo": 1, "Si to 1 Mo": 1}, "bonds_to_the_slab_Å": {"Si–Mo": "2.47 to 2.81", "Si–Si": "2.31 to 2.86"}, "to_the_nearest_other_copy_Å": "2.30 to 2.37", "contacts_of_bonding_length_between_copies": {"Si–Si": 14}, "mean_bader_charge_e": 0.01, "work_function_eV": 4.54, "largest_move_of_a_slab_atom_Å": 0.34, "the_last_copy_is_bonded": "Si to 1 Mo", "the_last_copy's_wavenumbers_cm-1": "220 277 345 552 608 1843", "structure_Å": "Si 7.06 5.90 1.64; H 6.70 5.14 2.89; Si 8.80 3.86 1.38; H 8.27 3.81 2.79; Si -0.11 8.85 2.47; H 1.03 8.89 3.45; Si 5.00 6.89 1.38; H 4.41 7.08 2.75; Si 9.47 0.81 2.46; H 8.41 1.10 3.48; Si 3.02 9.15 1.38; H 3.21 8.86 2.84; Si 6.00 1.76 2.09; H 6.43 2.02 3.51; Si 0.65 2.57 1.48; H 1.52 3.45 2.34; Si 2.88 1.30 1.06; H 2.58 1.57 2.53; Si 4.26 3.25 1.62; H 3.81 4.03 2.81; Si 5.54 9.59 1.23; H 6.38 8.83 2.23; Si 9.22 6.79 1.56; H 9.92 5.60 2.26"}}, {"copies": 13, "per_nm²": 12.9, "each_further_copy_eV": {"rev-vdW-DF2": 0.69, "r²SCAN+rVV10": 0.75, "optB88-vdW": 0.76, "RPBE": 1.15, "range": "0.46 eV, 55% of their mean size (0.07 eV without RPBE)", "signs": "agree"}, "mean_of_all_copies_eV": {"rev-vdW-DF2": -0.18, "r²SCAN+rVV10": -0.14, "optB88-vdW": -0.06, "RPBE": 0.19}, "in_rev-vdW-DF2": {"copies_by_their_bonds": {"Si to 1 Mo and 1 Si": 5, "Si to 1 Si": 3, "Si to 2 Mo and 1 Si": 2, "Si to 1 Mo and 2 Si": 1, "Si to 2 Mo": 1, "no bond to the slab": 1}, "bonds_to_the_slab_Å": {"Si–Mo": "2.45 to 3.01", "Si–Si": "2.29 to 2.92"}, "to_the_nearest_other_copy_Å": "2.30 to 2.38", "contacts_of_bonding_length_between_copies": {"Si–Si": 15, "H–Si": 1}, "mean_bader_charge_e": 0.0, "work_function_eV": 4.38, "largest_move_of_a_slab_atom_Å": 0.64, "the_last_copy_is_bonded": "Si to 1 Mo and 1 Si", "the_last_copy's_wavenumbers_cm-1": "263 296 323 585 631 2079", "structure_Å": "Si 0.53 2.39 1.59; H 1.36 3.26 2.51; Si 4.47 6.99 1.68; H 3.58 7.11 2.90; Si 0.38 6.68 1.73; H 0.80 5.36 2.33; Si 2.91 9.40 1.68; H 3.67 9.61 2.99; Si 8.77 3.78 1.26; H 8.19 4.16 2.60; Si 5.51 9.73 1.31; H 6.11 8.94 2.45; Si 0.83 8.74 2.74; H 1.11 8.63 4.22; Si 8.11 6.90 1.16; H 7.92 8.30 1.73; Si 9.82 0.28 2.40; H 8.80 0.18 3.51; Si 6.32 5.65 2.02; H 6.34 5.14 3.43; Si 6.07 1.91 2.17; H 6.70 2.15 3.51; Si 2.85 1.44 0.98; H 3.04 2.08 2.46; Si 4.18 3.25 1.76; H 3.76 4.21 2.83"}}, {"copies": 15, "per_nm²": 14.9, "each_further_copy_eV": {"rev-vdW-DF2": 1.71, "r²SCAN+rVV10": 1.77, "optB88-vdW": 2.0, "RPBE": 2.04, "range": "0.33 eV, 18% of their mean size (0.29 eV without RPBE)", "signs": "agree"}, "mean_of_all_copies_eV": {"rev-vdW-DF2": 0.07, "r²SCAN+rVV10": 0.11, "optB88-vdW": 0.21, "RPBE": 0.44}, "in_rev-vdW-DF2": {"copies_by_their_bonds": {"Si to 1 Si": 4, "Si to 1 Mo and 1 Si": 2, "Si to 2 Mo and 2 Si": 2, "Si to 1 Mo and 2 Si": 2, "Si to 3 Mo and 3 Si": 2, "Si to 1 Mo": 1, "no bond to the slab": 1, "Si to 2 Mo and 1 Si": 1}, "bonds_to_the_slab_Å": {"Si–Mo": "2.44 to 2.73", "Si–Si": "2.26 to 2.92"}, "to_the_nearest_other_copy_Å": "2.32 to 2.71", "contacts_of_bonding_length_between_copies": {"Si–Si": 16}, "mean_bader_charge_e": -0.03, "work_function_eV": 4.35, "largest_move_of_a_slab_atom_Å": 0.56, "the_last_copy_is_bonded": "Si to 3 Mo and 3 Si", "the_last_copy's_wavenumbers_cm-1": "233 288 312 521 715 1856", "structure_Å": "Si -0.11 7.11 2.18; H -1.18 6.86 3.21; Si 7.01 1.00 2.08; H 5.99 0.57 3.11; Si 9.30 0.88 2.68; H 9.62 1.94 3.71; Si 0.34 9.47 2.54; H 1.53 10.08 3.24; Si 3.96 9.85 0.64; H 3.45 9.86 2.04; Si 9.27 4.03 1.48; H 9.77 5.05 2.51; Si 2.16 7.13 2.79; H 2.52 8.10 3.88; Si 6.90 5.08 1.59; H 6.76 6.42 2.26; Si 1.31 2.80 1.03; H 1.76 2.33 2.41; Si 1.61 5.42 0.43; H 1.66 5.14 1.91; Si 7.49 3.22 2.85; H 7.56 3.31 4.35; Si 3.86 5.52 2.63; H 4.99 5.73 3.61; Si 3.86 3.40 1.63; H 4.24 2.15 2.36; Si 5.81 8.18 0.99; H 5.52 8.21 2.47; Si 8.15 8.61 0.55; H 8.07 8.72 2.07"}}, {"copies": 18, "per_nm²": 17.9, "each_further_copy_eV": {"rev-vdW-DF2": 0.98, "r²SCAN+rVV10": 1.08, "optB88-vdW": 1.22, "RPBE": 1.33, "range": "0.35 eV, 30% of their mean size (0.24 eV without RPBE)", "signs": "agree"}, "mean_of_all_copies_eV": {"rev-vdW-DF2": 0.23, "r²SCAN+rVV10": 0.27, "optB88-vdW": 0.38, "RPBE": 0.59}, "in_rev-vdW-DF2": {"copies_by_their_bonds": {"no bond to the slab": 3, "Si to 1 Mo": 3, "Si to 1 Si": 3, "Si to 3 Mo and 3 Si": 3, "Si to 1 Mo and 1 Si": 3, "Si to 2 Mo and 2 Si": 3}, "bonds_to_the_slab_Å": {"Si–Mo": "2.46 to 2.73", "Si–Si": "2.38 to 2.65"}, "to_the_nearest_other_copy_Å": "2.27 to 2.71", "contacts_of_bonding_length_between_copies": {"Si–Si": 27}, "mean_bader_charge_e": -0.03, "work_function_eV": 4.63, "largest_move_of_a_slab_atom_Å": 0.64, "the_last_copy_is_bonded": "Si to 1 Mo and 1 Si", "the_last_copy's_wavenumbers_cm-1": "237 288 336 627 804 1879", "structure_Å": "Si 3.93 6.23 3.00; H 4.21 6.34 4.48; Si 7.02 0.68 2.24; H 6.21 0.32 3.46; Si 5.68 4.17 2.69; H 5.97 5.28 3.68; Si 2.09 7.51 2.69; H 2.38 8.62 3.68; Si -0.17 7.35 2.24; H -0.98 7.00 3.46; Si 5.06 2.16 0.54; H 5.00 2.01 2.04; Si 1.46 5.49 0.54; H 1.40 5.34 2.04; Si 3.42 4.01 2.24; H 2.61 3.66 3.46; Si 2.53 0.72 1.51; H 3.12 1.74 2.48; Si 8.98 4.05 1.51; H 9.56 5.07 2.48; Si 9.28 0.83 2.69; H 9.56 1.94 3.68; Si 0.34 9.56 3.00; H 0.61 9.67 4.48; Si 7.53 2.89 3.00; H 7.80 3.00 4.48; Si 1.00 2.89 1.13; H 1.24 2.58 2.58; Si 7.45 6.23 1.13; H 7.68 5.92 2.58; Si 7.91 8.83 0.54; H 7.85 8.68 2.04; Si 3.85 9.57 1.13; H 4.09 9.26 2.58; Si 5.38 7.39 1.51; H 5.97 8.41 2.48"}}], "denser_layers": "With 19 copies PET-MAD's relaxations left no such layer: a copy broke up (32 starts). DFT didn't try that count. So the last row is where the search ended, and a real layer may saturate before or after it.", "unevenness": "In rev-vdW-DF2 these counts lie above patches of a thinner and a denser layer: 4 (0.20 eV a cell), 15 (0.87 eV a cell). Either the copies gather into islands, or the cell or the search missed a lower arrangement.", "lower_structures": ["In rev-vdW-DF2, with 15 in the cell, a start in which a copy broke up ended 2.71 eV a cell lower, so that layer is at best metastable.", "In rev-vdW-DF2, with 18 in the cell, a start in which a copy broke up ended 5.70 eV a cell lower, so that layer is at best metastable."], "whether_the_methods_agree_on_further_copies": {"margin_eV": 0.05, "on_each_member's_sign": {"agree": 8, "disagree": 1, "too_close_to_tell": 1}, "on_each_pair's_order": {"agree": 42, "disagree": 1, "too_close_to_tell": 2}}, "run_times": ["a search for a fragment's layers with the learned potential PET-MAD (98 atoms): 5,235 s on 16 vCPUs (AMD EPYC).", "anneals by molecular dynamics, and relaxations with a learned potential, and not DFT, 10 runs (56 to 90 atoms): 71 to 145 s each on one shared H100.", "relaxations with a learned potential, and not DFT, 10 runs (56 to 90 atoms): 1 to 2 s each on one shared H100.", "rev-vdW-DF2 relaxation of a slab in our DFT code, 41 runs (54 to 90 atoms): 20 to 1,225 s each on 16 vCPUs (AMD EPYC, Intel Xeon).", "rev-vdW-DF2 single point on a slab in our DFT code, with a search for lower electronic states, 12 runs (54 to 90 atoms): 17 to 419 s each on 16 vCPUs (AMD EPYC, Intel Xeon).", "r²SCAN+rVV10 single point on a slab in our DFT code, with a search for lower electronic states, 11 runs (54 to 90 atoms): 51 to 181 s each on 16 vCPUs (AMD EPYC, Intel Xeon).", "optB88-vdW single point on a slab in our DFT code, with a search for lower electronic states, 11 runs (54 to 90 atoms): 31 to 141 s each on 16 vCPUs (AMD EPYC, Intel Xeon).", "RPBE single point on a slab in our DFT code, with a search for lower electronic states, 11 runs (54 to 90 atoms): 21 to 190 s each on 16 vCPUs (AMD EPYC, Intel Xeon).", "rev-vdW-DF2 force constants of an adsorbate by finite differences in our DFT code, 10 runs (56 to 90 atoms): 86 to 297 s each on 16 vCPUs (AMD EPYC, Intel Xeon)."]}